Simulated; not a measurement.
{"formula": "VMn2Rh3", "space_group": "Pmmm", "property": "relaxed structure and formation energy", "method": {"name": "r²SCAN", "program": "dft", "known_error": "On magnetic metals in our tests, it missed measured formation enthalpies by 0.08 eV per atom and volumes by 2% on average. Its competing phases and elements may have used any of our builds. Put on one zero, their energies agreed within 0.13 meV per atom in nine of ten, but about one magnetic run in fifty ended in another state."}, "notes": ["A learned potential took the relaxation's first steps, and DFT finished it. No distortion of lower symmetry was looked for, except any that an order of spins or orbitals brings, so the crystal may be unstable against one.", "The hull is built from a list of measured and predicted phases of these elements, in the same method. Most of those were relaxed by a learned potential and then loosely by DFT, which in a few left the potential's cell as it was.", "In our tests the cohesive energies of 22 transition metals missed by 0.4 eV per atom on average, and a compound carries its elements' errors in proportion.", "The states at the Fermi level are averaged over about 0.1 eV.", "A label such as Rh1 counts that element's sites, in the structure's order.", "The formation energy is relative to bcc V, antiferromagnetic δ-Mn (lower in r²SCAN than its usual form) and fcc Rh.", "Our list of phases has no other structure of this formula, so none was compared.", "r²SCAN can give a metal moments that are too large, or that the real one lacks, and can choose the wrong order.", "r²SCAN's large moments on Mn made several metals' volumes over 5% too large in our tests."], "structure": {"cell": {"a": 2.802, "b": 3.467, "c": 8.465}, "sites": [["V", "1a", 0, 0, 0], ["Mn", "2q", 0, 0, 0.3378], ["Rh", "1h", 0.5, 0.5, 0.5], ["Rh", "2t", 0.5, 0.5, 0.1623]], "relaxed_in": "r²SCAN", "before_relaxation": {"source": "a calculated one from the Alexandria database", "space_group": "P4/mmm", "cell": {"a": 3.033, "c": 9.217}, "sites": [["V", "1a", 0, 0, 0], ["Mn", "2g", 0, 0, 0.3356], ["Rh", "1d", 0.5, 0.5, 0.5], ["Rh", "2h", 0.5, 0.5, 0.1619]]}}, "values": {"formation_energy_eV_per_atom": -0.451, "energy_above_hull_meV_per_atom": 22, "cohesive_energy_eV_per_atom": 5.03, "band_gap_eV": 0.0, "states_at_fermi_level_per_eV_per_atom": 0.56, "unenhanced_sommerfeld_coefficient_mJ_per_K2_per_mol_of_atoms": 1.33, "density_g_per_cm3": 9.48, "volume_Å3_per_atom": 13.71, "magnetic_order": "ferrimagnetic", "kind_of_order_is_decided_in_this_method": true, "net_moment_μB_per_formula_unit": 0.49, "dimensions_of_bonding": 3, "is_polar": false, "nearest_neighbours_Å": {"Mn–Rh": 2.62, "V–Rh": 2.62}, "neighbours": {"V": "8 Rh at 2.62 Å, 2 V at 2.80 Å and 2 Mn at 2.86 Å [cuboctahedron]", "Mn": "8 Rh (4 at 2.62 and 4 at 2.68 Å), 3 Mn (1 at 2.75 and 2 at 2.80 Å) and 1 V at 2.86 Å [cuboctahedron]", "Rh1": "8 Mn at 2.62 Å and 4 Rh (2 at 2.80 and 2 at 2.86 Å) [cuboctahedron]", "Rh2": "4 V at 2.62 Å, 4 Mn at 2.68 Å and 4 Rh (1 at 2.75, 2 at 2.80 and 1 at 2.86 Å) [cuboctahedron]"}, "lowest_mixture_of_other_formulas": [{"formula": "VMn3Rh4", "space_group": "Cmcm", "share_of_atoms": 0.889, "formation_energy_eV_per_atom": -0.476, "structure_is_from": "our own calculations"}, {"formula": "VRh", "space_group": "Cmmm", "share_of_atoms": 0.111, "formation_energy_eV_per_atom": -0.442, "structure_is_from": "the Materials Project"}], "energy_above_that_mixture_meV_per_atom": 22}, "notes_on_the_results": {"notes": ["The crystal's relaxation began in space group P4/mmm with 6 atoms in the primitive cell, and didn't keep that symmetry."]}, "run_times": {"relaxation_and_ground_state": ["The learned potential PET-OMat, first guess at the structure, which DFT may not use (6 atoms): 11 s on 4 vCPUs (Intel Xeon).", "r²SCAN single point, 30 runs (spin-polarised): from 7 s (6 atoms, 128 k-points) to 39 s (12 atoms, 324 k-points, light settings) on 4 vCPUs (AMD EPYC), summing to 9.6 min.", "r²SCAN single point, 13 runs (spin-polarised): from 9 s (12 atoms, 300 k-points, light settings) to 64 s (24 atoms, 192 k-points, light settings) on 16 vCPUs (AMD EPYC), summing to 4.0 min.", "r²SCAN relaxation (6 atoms, 432 k-points, spin-polarised, 5 steps): 17 s on 4 vCPUs (AMD EPYC).", "r²SCAN relaxation, 10 runs (12 atoms, spin-polarised): from 17 s (240 k-points, 5 steps) to 54 s (240 k-points, 11 steps) on 16 vCPUs (AMD EPYC), summing to 5.0 min.", "r²SCAN single point (12 atoms, 300 k-points, spin-polarised, light settings): 2.8 min on 16 vCPUs (AMD EPYC).", "r²SCAN single point (12 atoms, 60 k-points, spin-polarised): 45 s on 4 vCPUs (AMD EPYC).", "r²SCAN single point with band energies (12 atoms, 560 k-points, bands at 254 k-points, spin-polarised): 33 s on 16 vCPUs (AMD EPYC).", "Together these used 4.0 vCPU-hours."]}}